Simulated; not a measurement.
{"formula": "CoTiI6", "space_group": "C2/m", "property": "effective masses", "method": {"name": "r²SCAN+U+rVV10 without spin–orbit coupling or phonons, as the bare bands' conductivity masses, averaged over each edge's carriers at 300 K", "program": "The DFT code and BoltzTraP2 26.3.1"}, "notes": ["A carrier's mass is the harmonic mean over directions.", "The distance to the next band is the least at one k-point, among the states within 0.1 eV of the edge.", "Spin–orbit coupling on its heavy atoms can change the masses markedly.", "The moments are held in their order, which a real crystal may have lost at 300 K. Another order, even of nearly the same energy, can halve or double a heavy mass.", "These masses can depend strongly on the U, and with the same U two codes differed by a quarter in one of our tests. Real carriers in such a crystal may hop as small polarons, which are left out.", "The remaining notes are on the crystal's structure and ground state.", "In our tests on five chlorides and bromides, the gap in r²SCAN with a U was up to 1.5 eV too narrow.", "With spin–orbit coupling a gap in r²SCAN+U+rVV10 is usually too narrow, so it needn't be nearer the real one than the gap without.", "r²SCAN+U+rVV10 can choose the wrong magnetic order, or give one to a crystal that really has none."], "caution": "Some of these results are doubtful; see the notes after them.", "structure": {"cell": {"a": 7.05, "b": 12.239, "c": 6.599, "beta": 89.56}, "sites": [["Co", "2a", 0, 0, 0], ["Ti", "2c", 0, 0, 0.5], ["I", "4i", 0.3174, 0, 0.2553], ["I", "8j", 0.1555, 0.1581, 0.7464]], "relaxed_in": "r²SCAN+U+rVV10 (U = 2.3 eV on Co and 1.4 eV on Ti)", "starting_structure": "a calculated one from the Alexandria database"}, "values": {"electron_mass_mₑ": 5.1, "electron_masses_by_direction_mₑ": {"normal to the ab plane": 2.2, "along a": 15, "along b": 15}, "electron_density_of_states_mass_mₑ": 11, "effective_density_of_conduction_states_at_300_K_per_cm3": 8.9e+20, "distance_to_the_next_conduction_band_of_its_spin_eV": 0.0, "hole_mass_mₑ": 1.2, "hole_masses_by_direction_mₑ": {"at 2° from the normal to the bc plane": 1.1, "along b": 1.2, "at 2° from c": 1.4}, "hole_density_of_states_mass_mₑ": 1.8, "effective_density_of_valence_states_at_300_K_per_cm3": 6.1e+19, "distance_to_the_next_valence_band_of_its_spin_eV": 0.14}, "ground_state": {"method": "r²SCAN+U+rVV10", "program": "dft", "energy_above_hull_meV_per_atom": 25, "magnetic_order": "antiferromagnetic"}, "notes_on_the_results": {"notes": ["The magnetic cell is twice as large as the crystal's primitive cell. That folds the bands, so the next band can be the same one, brought from another wavevector.", "The remaining notes are on the crystal's structure and ground state.", "The crystal's structure is within 0.1 Å of space group P-31m.", "The ground state's band edges weren't searched for again with spin–orbit coupling, so its gap with that may be too wide."], "on_the_method": {"known_error": "We have no test on magnets or on bands as narrow as its electrons', whose masses depend strongly on the functional and the U, and whose real carriers often hop as small polarons."}}, "run_times": {"this_property": ["r²SCAN+U+rVV10 single point with band energies, 6 runs (16 atoms, 80 k-points, spin-polarised): from 53 s (bands at 10 k-points) to 5.2 min (bands at 320 k-points) on 16 vCPUs, summing to 17 min.", "BoltzTraP2, band interpolation and Boltzmann transport (16 atoms, 26 bands, 495 irreducible k-points): 28 s on 4 vCPUs (AMD EPYC).", "Together these used 4.6 vCPU-hours."]}}